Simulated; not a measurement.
{"title": "Dissociative adsorption, on bare Ti(0001): AlMe₃ monomer dissociates at its bond to Me", "sort": "dissociative adsorption", "process": "Steps of this sort occur in chemical vapour and atomic layer deposition. These molecules and this surface are one of many combinations that were calculated for comparison, and need not be a working process.", "equation": "AlMe₃ → AlMe₂* + Me*", "notation": "A star marks what is bound to the surface. Me is methyl. AlMe₃ arrives as a monomer. Such compounds can form dimers or chains, and the energies leave out what it takes to part those.", "surface": "bare Ti(0001)", "molecules": ["AlMe₃, trimethylaluminium (TMA)"], "series": [{"series": "on several surfaces: AlMe₃ monomer dissociates at its bond to Me", "what_changes": "the surface", "here": "bare Ti(0001)"}], "method": {"slab": "The slab was cut from the bulk crystal, with 4 atomic layers. The lowest 2 are held at the bulk's places. The cell has r²SCAN+rVV10's own lattice constants. For this record DFT relaxed all but the 32 held atoms of the slab's 64 (Ti₆₄), in a periodic cell of 11.71 by 11.71 Å at 120° (1.19 nm²) that is 25 Å high.", "dft": "Plane-wave PAW DFT in our DFT code, with a cutoff of 510 eV (around which the plane waves fade out), a 3×3 mesh of k-points centred on Γ, Gaussian smearing of 0.2 eV and a dipole correction. Each gas is one molecule in a box, at the same cutoff. Structures were converged on r²SCAN+rVV10's own forces, to 0.03 eV/Å unless a doubt says otherwise, by our optimiser, in which a learned potential only chooses the next point. Each energy is then a single point with a search for lower electronic states, magnetic ones included. That search keeps the metal's magnetic order.", "search": "Paths were searched with the potential PET-MAD (PET-MAD-S 1.6, learned from r²SCAN without spin), with D3(BJ) added. From 4 choices of reacting atoms it relaxed 278 poses with the bonds half made, tried to climb from 42 of them to saddles, and drove the bonds from 20 other starts, and found 18 paths, repeats included. The choices were of these sorts: over one Ti atom; with the molecule's Al brought to a Ti atom bonded to nine Ti, and its C to a Ti atom bonded to nine Ti. A second learned potential made 148 further searches for saddles and relaxed 200 poses of the adsorbed gas. The path that is given began as the second potential's proposal. 8 of the lowest paths were then tried in DFT. The record gives one that runs downhill from the gas if there is one, and otherwise the lowest, preferring those without side reactions. Each saddle has a negative curvature in DFT, and was followed down on both sides. A lower path, or another reaction altogether, may exist. Any barrier between the gas and the path's start wasn't searched for in DFT.", "zero_point_terms": "They are harmonic, from the vibrations of 15 atoms at and around the reacting bonds, with all the others held. Each is for r²SCAN+rVV10's own states, and needn't suit a method whose value is between others.", "warnings": "The optimiser's points go through the program's interface for dynamics, which can warn of a trajectory's energy whenever the search jumps to an unrelated structure. A real change of electronic state at a given structure shows against its single point, and is then listed as a doubt."}, "known_errors": ["This sort of step missed our check against measurements. Against 10 barriers from the gas to the dissociation of H₂, CH₄ and NH₃ on elemental metals, derived from experiments, r²SCAN+rVV10 was off by 0.34 eV on average (55% of their mean size), and too low in 9. Of 24 differences over 0.3 eV between those cases, r²SCAN+rVV10 had the right sign in 24, and was off by 0.26 eV (35%) on average. Most of the references are for a rigid face, where ours relaxes. That of H₂ on Ru is on the way in from the gas, where ours is a later saddle. No precursor was checked.", "In 97 random steps of this kind, searched with one potential, a second search with twice the tries found a path more than 0.1 eV lower, or one with no barrier, in 16, where barriers averaged 0.9 eV. Three slower ones hadn't ended, and neither search can find a mechanism that wasn't among its routes.", "On our structures, mostly of non-metals, VASP's single points repeated 133 of r²SCAN+rVV10's barriers to 0.008 eV on average (1% of their mean size), and 159 reaction energies to 0.012 eV (1%). A finer k-mesh moved such values by under 0.01 eV on average (under 1%), and by 0.17 eV at most.", "Energies are electronic ones, extrapolated to no smearing, with no zero-point, thermal or entropy terms and no spin–orbit coupling. They hold for this slab and coverage, and the slab's size wasn't varied for this case."], "doubts": ["Some of these results are doubtful; see the notes after them."], "reacting_bonds": {"site_and_mechanism": "with the molecule's Al brought to a Ti atom bonded to nine Ti, and its C to a Ti atom bonded to nine Ti", "bonds_to_break": ["Al65–C66"], "pairs_that_the_search_drew_together": ["Al65–Ti57", "C66–Ti58"]}, "outcome": "One saddle was found on the path.", "values": [{"quantity": "barrier", "definition": "The energy of the saddle less that of the path's start.", "eV": {"r²SCAN+rVV10": 0.1, "rev-vdW-DF2": 0.08, "RPBE": 0.05}, "agreement": "The slab's 2 methods with dispersion span 0.02 eV.", "zero_point_term_to_add_eV": {"r²SCAN+rVV10": 0.01}}, {"quantity": "saddle's energy from the gas", "definition": "The energy of the saddle less that of the reactants apart. It's negative where the saddle lies below the gas's level.", "eV": {"r²SCAN+rVV10": -2.28, "rev-vdW-DF2": -2.45, "RPBE": -0.97}, "zero_point_term_to_add_eV": {"r²SCAN+rVV10": -0.13}}, {"quantity": "reverse barrier, with further reactions", "definition": "The energy of the saddle less that of the path's end. It isn't that of the equation as written, since other bonds have changed too (in the path's end, Ti50–C70, Ti60–Al65, Ti61–C70 and Ti62–C70 formed, and Al65–C70 parted).", "eV": {"r²SCAN+rVV10": 1.38, "rev-vdW-DF2": 1.07, "RPBE": 1.41}, "agreement": "The slab's 2 methods with dispersion span 0.31 eV, or 22% of r²SCAN+rVV10's value.", "zero_point_term_to_add_eV": {"r²SCAN+rVV10": -0.12}}, {"quantity": "adsorption energy", "definition": "The energy of the path's start less that of the reactants apart. It's negative where the gas binds, before it reacts. Only places near the reacting sites were searched.", "eV": {"r²SCAN+rVV10": -2.37, "rev-vdW-DF2": -2.54, "RPBE": -1.02}, "zero_point_term_to_add_eV": {"r²SCAN+rVV10": -0.14}}, {"quantity": "reaction energy, with further reactions", "definition": "The energy of the path's end less that of the reactants apart. It's negative where the step releases energy. The product is the minimum in which this path ends, and may not be the lowest. It isn't that of the equation as written, since other bonds have changed too (in the path's end, Ti50–C70, Ti60–Al65, Ti61–C70 and Ti62–C70 formed, and Al65–C70 parted).", "eV": {"r²SCAN+rVV10": -3.66, "rev-vdW-DF2": -3.53, "RPBE": -2.37}, "zero_point_term_to_add_eV": {"r²SCAN+rVV10": -0.02}}, {"quantity": "reaction energy to the lowest product found", "definition": "The same equation's energy, to the lowest product of a separate search over sites and conformers, which a learned potential proposed and DFT relaxed. No path to that product was calculated. This case's series take this value. Its route or site, before it relaxed: over one Ti atom. In it Al65 is bonded to C74, C66, Ti58, Ti53 and Ti54; C70 is bonded to H71, H73, H72, Ti60, Ti61 and Ti57.", "eV": {"r²SCAN+rVV10": -2.79, "rev-vdW-DF2": -2.8, "RPBE": -1.71}}], "notes": ["In the potential, 2 of the 18 paths that were found reached the product with no saddle.", "No rate is given, since the barrier or the vibrations that were calculated don't support one.", "rev-vdW-DF2's values are less sure, since the program warned of the surface before the step, the path's start, the saddle and the path's end (unconfirmed state).", "In rev-vdW-DF2 the atoms' moments differ much from r²SCAN+rVV10's in the surface before the step, the path's start, the saddle and the path's end.", "In RPBE the atoms' moments differ much from r²SCAN+rVV10's in the surface before the step, the path's start, the saddle and the path's end."], "states": {"about": "All of these are r²SCAN+rVV10's, unless a key names another method. An atom's number is its place in the cell, and a bonded neighbour is any atom within about 1.3 times the sum of the covalent radii, which at a saddle can be a mere contact. Energies count from the surface before the step, with any arriving gas far away. An imaginary wavenumber is from DFT's curvature along a direction that the optimiser's model gave, so its size is a lower limit. Bader's charges are left out where their basins were doubtful, and on a slab with covalent bonds between like atoms, where their signs can mislead. Löwdin's are on another scale, and are too positive by the electrons that their orbitals miss, as their mean shows. Atoms' moments are Hirshfeld's. Where a molecule has no bound empty level, its LUMO is a state of its box. A d band's centre is taken from 10 eV below the Fermi level to 5 eV above. The dipole is the whole cell's, and is positive where its positive end is on top.", "in_order": [{"state": "the surface before the step", "is": "a minimum", "bonded_neighbours_Å": {"Ti57": "9 Ti at 2.77 to 2.93", "Ti58": "9 Ti at 2.77 to 2.93"}, "loewdin_charges_e": {"Ti57": 0.2, "Ti58": 0.2, "mean of all atoms": 0.18}, "moments_muB": {"cell": 0.58, "Ti57": -1.5, "Ti58": -1.5}, "work_function_eV": 4.06, "d_band_centres_from_the_fermi_level_eV": {"Ti57": 1.01, "Ti58": 1.0}, "cell's_moment_by_method_muB": {"r²SCAN+rVV10": 0.6, "rev-vdW-DF2": 13.9, "RPBE": 1.9}, "dipole_e_Å": 0.01}, {"state": "the arriving gas", "is": "a molecule of AlC₃H₉", "lengths_Å": {"Al65–C66": 1.95}, "bonded_neighbours_Å": {"Al65": "C66 1.95, C70 1.95, C74 1.95", "C66": "H69 1.09, H68 1.09, H67 1.10, Al65 1.95"}, "bader_charges_e": {"Al65": 2.35, "C66": -0.75}, "loewdin_charges_e": {"Al65": 1.21, "C66": -0.89, "mean of all atoms": 0.03}, "homo_lumo_gap_eV": {"r²SCAN+rVV10": 5.74}}, {"state": "the path's start", "is": "a minimum", "energy_eV": -2.37, "lengths_Å": {"Al65–C66": 2.17, "Al65–Ti57": 2.69, "C66–Ti58": 2.45}, "bonded_neighbours_Å": {"Ti57": "H68 2.06, C66 2.35, Al65 2.69, 9 Ti at 2.72 to 3.07", "Ti58": "H68 2.05, H69 2.12, C66 2.45, 9 Ti at 2.77 to 2.97", "Al65": "C74 1.96, C66 2.17, C70 2.17, Ti57 2.69, Ti61 2.70, Ti62 3.02, Ti60 3.10", "C66": "H67 1.10, H69 1.18, H68 1.20, Al65 2.17, Ti62 2.33, Ti57 2.35, Ti58 2.45"}, "loewdin_charges_e": {"Ti57": 0.24, "Ti58": 0.25, "Al65": 0.31, "C66": -0.82, "mean of all atoms": 0.15}, "moments_muB": {"cell": 6.53, "Ti57": -0.23, "Ti58": -0.87, "Al65": -0.02, "C66": -0.07}, "work_function_eV": 3.9, "dipole_e_Å": 0.12, "other_bonds_since_the_reactants": "Ti50–C70, Ti50–H72, Ti50–H73, Ti57–C66, Ti57–H68, Ti58–H68, Ti58–H69, Ti60–Al65 and 8 more formed"}, {"state": "the saddle", "is": "a saddle", "energy_eV": -2.28, "lengths_Å": {"Al65–C66": 2.72, "Al65–Ti57": 2.81, "C66–Ti58": 2.39}, "imaginary_wavenumber_per_cm": 93, "bonded_neighbours_Å": {"Ti57": "C66 2.38, 9 Ti at 2.74 to 3.09, Al65 2.81", "Ti58": "H69 2.14, H68 2.15, C66 2.39, 9 Ti at 2.79 to 2.99", "Al65": "C74 1.97, C70 2.30, Ti61 2.59, Ti57 2.81, Ti60 2.88", "C66": "H67 1.09, H68 1.13, H69 1.15, Ti62 2.32, Ti57 2.38, Ti58 2.39"}, "loewdin_charges_e": {"Ti57": 0.31, "Ti58": 0.27, "Al65": 0.16, "C66": -0.87, "mean of all atoms": 0.15}, "moments_muB": {"cell": 5.61, "Ti57": -0.59, "Ti58": -0.96, "Al65": -0.03, "C66": -0.09}, "work_function_eV": 3.78, "dipole_e_Å": 0.2, "other_bonds_since_the_reactants": "Ti50–C70, Ti50–H72, Ti50–H73, Ti58–H68, Ti58–H69, Ti60–Al65, Ti61–Al65, Ti61–C70 and 3 more formed"}, {"state": "the path's end", "is": "a minimum", "energy_eV": -3.66, "lengths_Å": {"Al65–C66": 4.42, "Al65–Ti57": 3.4, "C66–Ti58": 2.32}, "bonded_neighbours_Å": {"Ti57": "C66 2.38, 9 Ti at 2.80 to 2.96", "Ti58": "C66 2.32, 9 Ti at 2.78 to 3.02", "Al65": "C74 1.97, Ti60 2.44", "C66": "H69 1.10, H67 1.11, H68 1.11, Ti58 2.32, Ti57 2.38, Ti62 2.46"}, "loewdin_charges_e": {"Ti57": 0.37, "Ti58": 0.31, "Al65": -0.2, "C66": -0.9, "mean of all atoms": 0.15}, "moments_muB": {"cell": 5.17, "Ti57": -0.93, "Ti58": -1.02, "Al65": -0.04, "C66": -0.08}, "work_function_eV": 3.85, "dipole_e_Å": 0.16, "other_bonds_since_the_reactants": "Ti50–C70, Ti57–C66, Ti60–Al65, Ti61–C70, Ti62–C66 and Ti62–C70 formed, and Al65–C70 parted"}]}, "structures": {"about": "Positions in Å of the reacting groups and the atoms that hold them, with the vacuum along +z. The slab is periodic in its plane, so two bonded atoms may be printed a cell apart. The minima and saddles are r²SCAN+rVV10's.", "the path's start": "Ti50 11.74 3.40 13.00; Ti57 7.25 0.88 12.83; Ti58 5.82 3.40 13.00; Ti60 8.78 -1.50 13.02; Ti61 10.32 0.88 12.84; Ti62 8.78 3.25 13.22; Al65 8.78 0.85 15.05; C66 7.23 2.33 14.69; H67 7.01 2.29 15.76; H68 6.19 1.87 14.31; H69 7.26 3.50 14.55; C70 10.33 2.33 14.69; H71 10.54 2.30 15.77; H72 10.30 3.50 14.55; H73 11.37 1.87 14.32; C74 8.78 0.49 16.98; H75 9.67 -0.08 17.27; H76 8.77 1.41 17.58; H77 7.91 -0.10 17.27", "the saddle": "Ti50 11.73 3.41 13.01; Ti57 7.26 0.87 12.90; Ti58 5.82 3.41 13.04; Ti60 8.78 -1.54 12.94; Ti61 10.35 0.83 12.87; Ti62 8.79 3.21 13.16; Al65 9.00 0.40 15.05; C66 7.24 2.44 14.69; H67 7.52 2.27 15.74; H68 6.16 2.09 14.69; H69 7.20 3.59 14.66; C70 10.34 2.25 14.70; H71 10.31 2.27 15.79; H72 10.28 3.43 14.53; H73 11.43 1.93 14.51; C74 8.81 0.30 17.01; H75 9.68 -0.22 17.43; H76 8.74 1.27 17.51; H77 7.92 -0.27 17.28", "the path's end": "Ti50 11.69 3.38 13.02; Ti57 7.34 0.80 13.06; Ti58 5.87 3.38 13.02; Ti60 8.78 -1.68 12.54; Ti61 10.22 0.80 13.06; Ti62 8.78 3.30 13.13; Al65 8.77 -1.62 14.97; C66 7.13 2.47 14.75; H67 7.22 1.46 15.20; H68 6.15 2.83 15.13; H69 7.84 3.08 15.33; C70 10.43 2.48 14.75; H71 10.36 1.46 15.20; H72 9.72 3.07 15.33; H73 11.41 2.84 15.13; C74 8.78 -1.51 16.94; H75 9.73 -1.85 17.35; H76 8.62 -0.49 17.28; H77 7.99 -2.13 17.38"}, "notes_on_the_results": {"doubts": ["This slab's lowest state is magnetic in r²SCAN+rVV10, and more weakly so in RPBE, which wasn't checked against a measurement.", "The program warned of the lowest product in rev-vdW-DF2 (unconfirmed state).", "By the path's end, Ti50–C70, Ti60–Al65, Ti61–C70 and Ti62–C70 formed, and Al65–C70 parted too. The equation doesn't show that, and the energies include it.", "An adsorbate that quenches this slab's large moments in r²SCAN+rVV10 pays for that, so it may bind too weakly there."]}, "run_times": ["search for the step's paths with the learned potential PET-MAD and D3(BJ) (77 atoms): 2,650 s on 16 vCPUs (Intel Xeon).", "first guesses at the step's saddles with the learned potential PET-MAD and D3(BJ) (77 atoms): 209 s on 16 vCPUs (Intel Xeon).", "searches for saddles and their ends with a learned potential, and not DFT, 3 runs (77 atoms): 11 to 521 s each on one shared H100.", "turning groups about their bonds, with no energies: 3 s on 4 vCPUs (AMD EPYC).", "relaxations with a learned potential, and not DFT, 2 runs (77 atoms): 32 to 47 s each on one shared H100.", "checks of the proposed structures with the learned potential PET-MAD and D3(BJ), 2 runs (77 atoms): 12 to 109 s each on 8 vCPUs (AMD EPYC, Intel Xeon).", "r²SCAN+rVV10 relaxation in our DFT code, with the learned potential PET-MAD choosing the steps, 6 runs (64 to 77 atoms): 275 to 1,876 s each on 32 vCPUs (AMD EPYC, Intel Xeon).", "r²SCAN+rVV10 single point in our DFT code, with a search for lower electronic states, 9 runs (64 to 77 atoms): 269 to 909 s each on 32 vCPUs (AMD EPYC, Intel Xeon).", "r²SCAN+rVV10 relaxation of a molecule in our DFT code, with the learned potential PET-MAD choosing the steps (13 atoms): 20 s on 8 vCPUs (AMD EPYC).", "r²SCAN+rVV10 single point of a molecule in our DFT code, with a search for lower electronic states (13 atoms): 33 s on 8 vCPUs (AMD EPYC).", "r²SCAN+rVV10 search for saddles and their ends in our DFT code, with the learned potential PET-MAD choosing the steps (77 atoms): 25,043 s on 32 vCPUs (AMD EPYC).", "search for the lowest product with the learned potential PET-MAD and D3(BJ) (77 atoms): 216 s on 16 vCPUs (AMD EPYC).", "rev-vdW-DF2 single point in our DFT code, with a search for lower electronic states, 2 runs (64 to 77 atoms): 643 to 1,003 s each on 32 vCPUs (AMD EPYC, Intel Xeon 6975P-C).", "RPBE single point in our DFT code, with a search for lower electronic states, 2 runs (64 to 77 atoms): 239 to 252 s each on 32 vCPUs (AMD EPYC).", "rev-vdW-DF2 single point of a molecule in our DFT code, with a search for lower electronic states (13 atoms): 16 s on 8 vCPUs (AMD EPYC).", "RPBE single point of a molecule in our DFT code, with a search for lower electronic states (13 atoms): 9 s on 8 vCPUs (AMD EPYC).", "rev-vdW-DF2 single points on 3 structures in our DFT code, with a search for lower electronic states (77 atoms): 1,734 s on 32 vCPUs (AMD EPYC).", "RPBE single points on 3 structures in our DFT code, with a search for lower electronic states (77 atoms): 970 s on 32 vCPUs (Intel Xeon).", "r²SCAN+rVV10 force constants by finite differences in our DFT code, 4 runs (64 to 77 atoms): 1,168 to 4,312 s each on 32 vCPUs (AMD EPYC, Intel Xeon).", "r²SCAN+rVV10 force constants by finite differences in our DFT code (13 atoms): 259 s on 8 vCPUs (AMD EPYC)."]}